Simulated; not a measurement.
{"formula": "K3NbS4", "space_group": "Pnma", "property": "electric field gradients and quadrupole couplings", "method": {"name": "r²SCAN+rVV10", "program": "dft", "known_error": "In our tests on 74 crystals, 83 quadrupole couplings of various elements lay typically 10% from the measured ones, and within 25% four times in five, though small ones can be far off."}, "notes": ["The gradients are for atoms at rest. Vzz is the tensor's principal value of largest size. A coupling is the size of eQVzz/h, for the isotope's tabulated quadrupole moment Q (Stone, IAEA, INDC(NDS)-0833, 2021). A site's number counts its element's sites in the structure's order.", "The remaining notes are on the crystal's structure and ground state.", "The gap in r²SCAN+rVV10 is typically 20 to 30% too narrow, by our tests."], "caution": "Some of these results are doubtful; see the notes after them.", "values": {"sites": {"K1": {"Vzz_1e21_V_per_m2": 1.66, "asymmetry": 0.82, "isotope": "39K", "quadrupole_coupling_size_MHz": 2.42, "highest_NQR_line_MHz": 1.34}, "K2": {"Vzz_1e21_V_per_m2": 1.51, "asymmetry": 0.77, "isotope": "39K", "quadrupole_coupling_size_MHz": 2.2, "highest_NQR_line_MHz": 1.2}, "Nb": {"Vzz_1e21_V_per_m2": -1.5, "asymmetry": 0.79, "Vzz_axis": "along b", "isotope": "93Nb", "quadrupole_coupling_size_MHz": 11.6, "highest_NQR_line_MHz": 1.83}, "S1": {"Vzz_1e21_V_per_m2": -0.67, "asymmetry": 0.33, "isotope": "33S", "quadrupole_coupling_size_MHz": 1.13, "highest_NQR_line_MHz": 0.575}, "S2": {"Vzz_1e21_V_per_m2": -0.75, "asymmetry": 0.59, "isotope": "33S", "quadrupole_coupling_size_MHz": 1.26, "highest_NQR_line_MHz": 0.663}, "S3": {"Vzz_1e21_V_per_m2": -0.73, "asymmetry": 0.28, "isotope": "33S", "quadrupole_coupling_size_MHz": 1.23, "highest_NQR_line_MHz": 0.624}}}, "structure": {"cell": {"a": 9.24, "b": 10.614, "c": 9.349}, "sites": [["K", "4c", 0.1346, 0.25, 0.0827], ["K", "8d", 0.0564, 0.5443, 0.289], ["Nb", "4c", 0.2138, 0.25, 0.5139], ["S", "4c", 0.1916, 0.25, 0.7561], ["S", "4c", 0.4879, 0.25, 0.0852], ["S", "8d", 0.1661, 0.5726, 0.9479]], "relaxed_in": "r²SCAN+rVV10", "starting_structure": "a calculated one from the Materials Project"}, "ground_state": {"method": "r²SCAN+rVV10", "program": "dft", "energy_above_hull_meV_per_atom": 0, "magnetic_order": "none"}, "notes_on_the_results": {"notes": ["By Löwdin's projections, Nb's d orbitals hold 3.90 electrons, and dxy + dx²−y² − (dxz + dyz)/2 − dz² is −0.03, with z along the axis of Vzz. These counts move charge from anions to cations, so they compare only between sites with like neighbours, and to about 0.03 electron. A positive imbalance makes Vzz more positive, but uneven p orbitals, which aren't counted, often outweigh it.", "Where the asymmetry is near 1, Vzz's sign and axis say little."]}, "run_times": {"this_property": ["r²SCAN+rVV10 single point with electric field gradients (32 atoms, 54 k-points): 21 s on 16 vCPUs (AMD EPYC).", "r²SCAN+rVV10 single point (32 atoms, 54 k-points): 32 s on 16 vCPUs (AMD EPYC).", "Together these used 14 vCPU-minutes."]}}